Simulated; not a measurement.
{"title": "A matched pair for the selective deposition of Mo: MoCl₅, with hexyne as the inhibitor, on oxidised Co and on SiO₂", "precursor": "MoCl₅ [molybdenum pentachloride]", "inhibitor": "hexyne [3-hexyne]", "co-reactant": "H₂ [hydrogen]", "series": ["Selective deposition: MoCl₅ [molybdenum pentachloride], after hexyne [3-hexyne], on two surfaces. The first is each member in turn, and the second is amorphous SiO₂ with 4.1 OH per nm²", "Selective deposition: MoCl₅ [molybdenum pentachloride], after each inhibitor, on two surfaces. The first is wurtzite CoO(0001) with 5.7 bridging OH per nm² (a model of cobalt's native oxide), and the second is amorphous SiO₂ with 4.1 OH per nm²"], "method": "Plane-wave PAW DFT, on periodic slabs. Learned potentials quenched any glass and proposed the poses and paths, and r²SCAN+rVV10 refined the lowest, so it gives the structures, bond lengths and charges. The other functionals' energies are single points on those structures, with hybrids only where the slab has a gap. A lower pose or path may exist, and only a few sorts of first reaction were searched. On a layer those were up to three sorts at what is left of the surface, and one attack on the inhibitor.", "known_errors": "Such calculations failed our test of whether they predict a measured selectivity. A kinetic rule, which we fixed beforehand, turned their energies into a call of growth on one surface, on the other, or with no selectivity. It was right for 22 of 50 published cases (44%), where always saying “no selectivity” is right for 25. Of the 25 selective cases it got 6 and had 3 backwards, and it called 9 of the other 25 selective. Where all the functionals agreed it was right for 19 of 38. On 24 further cases it got 11, as does that same guess. This tests the slabs, the energies and that rule together, and says nothing of any one energy's accuracy. The simpler comparisons of rates that are given here weren't tested themselves, and neither they nor the methods' agreement should be read as a forecast of whether or where a film grows. Each surface is one small, ideal patch, which is taken to stay as it is. A rate is that of the most reactive site that was found, however scarce, so a face with few such sites can seem as reactive as one with many. Steps, grain boundaries, dirt, later reactions, the precursor's decomposition in the gas and the growth of nuclei are left out, so a ratio of first steps' rates isn't a film's selectivity. This method's transition states missed our check against measurements: r²SCAN+rVV10 put 18 of 19, mostly of small molecules on silicon and metals, lower against the gas than experiments do, and was off by 0.38 eV on average (76% of their mean size, or 3.7 decades in a rate at 250 °C), and rev-vdW-DF2 by 0.30 eV (59%). A second check judged r²SCAN+rVV10's mean errors by pass marks that we fixed beforehand. Its measurements are mostly of small molecules, and its desorptions mostly of weakly bound ones, near 200 K. The 55 free-energy barriers to desorption from metals were 22% off, mostly too high, which passes, but is no better than guessing one value for all (rev-vdW-DF2 was 30% off, mostly too low, and misses). Without Au and Ag r²SCAN+rVV10's error is 32%, which would miss. The 31 on bare oxides and graphite were 18% off, which passes (rev-vdW-DF2 was 29% off, and misses). The 20 prefactors of desorption were 1.5 decades off, mostly too high, which only just passes, but is no better than guessing one value for all. The 16 free-energy barriers to a first reaction on metals were 26% off, mostly too low, which misses (rev-vdW-DF2 was 26% off, mostly too low, and misses). The 14 free-energy barriers to a layer's decomposition on metals were 51% off, mostly too high, which misses, and is no better than guessing one value for all (rev-vdW-DF2 was 50% off, and misses). The worst was four times too high, in a perfect layer that left its fragments no free site, and 3 more layers gave no value. The 10 chances that a precursor reacts at a collision were 4.2 decades off, too high in 8, which misses, and is no better than guessing one value for all (rev-vdW-DF2 was 4.0 decades off, too high in 8, and misses). About half of those references are our estimates from the dose that saturates a face, whereas the calculation is for its best site. The 12 chances that H₂ or CH₄ reacts at a collision with a metal were 1.6 decades off, too high in 12, which passes (rev-vdW-DF2 was 1.0 decades off, too high in 10, and passes). The 43 full layers' densities were 27% off, which misses. On metals the outcome was right for 42 of 43 molecules that react on heating, and 18 of 27 that leave whole, which misses. Another 5 of its slowest cases hadn't ended. No rate was checked for a precursor of Mo, Ru or Hf, on a native oxide, or for any precursor on a layer. On the cobalt oxide, rev-vdW-DF2 and optB88-vdW nearly close the slab's gap (to 0.1 and 0.2 eV, against 0.9 in r²SCAN+rVV10 and 2.6 in HSE06-D3(BJ)), so their values there deserve less trust. For two layers' loss by heat they put the products 0.4 to 1.1 eV (18 to 36%) below r²SCAN+rVV10's, where HSE06-D3(BJ) put them 0.3 eV above. The SiO₂ slab isn't in its lowest form. The values here count from the slab as it was prepared, unless they say otherwise.", "definitions": "Energies are electronic ones, in eV, with no zero-point term. A binding energy, a top and a reaction energy count from the surface and the molecule apart, and are negative where they lie lower. A reaction's top is its highest saddle, or what stands in for one, and its products may lie higher still. Its barrier is that top above the whole molecule's bound state, as it's given. No barrier was searched between that state and the gas or a path's start, so the desorption barrier is taken as the binding's size. A reaction's values are those of the site where its path was followed, and its product may lie lower at another. A table of the fastest reaction's rates takes each method's own fastest at each temperature. But on a layer each reaction's way in from the gas was followed too, and gives the top where it's the harder step. A layer's loss counts from the intact layer, with any co-reactant apart. It's that of one of the better-held molecules, so a weaker one may go sooner, and the last ones later. A method that has no value for it is given r²SCAN+rVV10's in the fates. Those and the uptakes are a freshly dosed layer's, before any co-reactant. A star marks what is bound to the surface, and ·H a molecule or ligand that has taken up a hydrogen.", "rates": {"about": "Rates are by transition-state theory, from each named method's energies on r²SCAN+rVV10's structures, with a value for each temperature. The spread is the range of the methods' logarithms. rev-vdW-DF2 and optB88-vdW are close kin, so their agreement shows little. Gases are ideal, with their translation, rigid rotation, symmetry number and spin. Calculated vibrations are r²SCAN+rVV10's harmonic ones, of the whole molecule and of the surface's light atoms that it engages. A small imaginary one counts as real, and any under 50 cm⁻¹ is raised to that. Vibrations from the clean face are r²SCAN+rVV10's harmonic ones for the same sort of state without the inhibitor, so they leave out any entropy that crowding takes. Estimated vibrations come from a rule of ours, which turns a gas's rigid motions into soft vibrations and is fitted to calculated ones, so their prefactors are only typical ones. On 919 calculated states, most of them outside that fit, it misses the free energy's thermal part by 12% on average (about 13-fold in a rate at 280 °C), and by far more with bulky ligands, so it's shifted to match a like calculated state where there is one. Every site is taken to cover 0.2 nm², to match the calculated one, to ignore its neighbours and to trap each molecule that strikes it while it's empty. Desorption follows from that by detailed balance. “At once” marks a constant over kT/h, about 10¹³ s⁻¹, where this theory fails and no spread is given. A reaction's rate is how fast an unreacted site is converted for good, if that were its only reaction. A product can fall back until its by-product leaves, or until a further step uses it up, which is assumed to take a second. Only the time that a site spends unreacted is counted, so a rate can exceed that step's. A layer's group that leaves as a molecule counts as lost only once it's in the gas. The rate includes the wait for a molecule, so it can't exceed the collisions, and methods that all reach that limit may still differ on the barrier. Tunnelling, other conformers and a weakly bound molecule's free gliding are left out, so the spread isn't the whole error. These are single steps on an ideal face, and not rates of growth.", "celsius": [250, 400, 550], "pressures_Pa": {"precursor": 10, "inhibitor": 100, "co-reactant": 100}}, "surfaces": {"oxidised Co": {"is": "wurtzite CoO(0001) with 5.7 bridging OH per nm² (a model of cobalt's native oxide)", "note": "A real native oxide is disordered, has the metal beneath it, and is closer to Co(OH)₂ and rock-salt CoO, whose Co has six bonds. Wurtzite stands in for those because a rock-salt slab had several orbital states within about 0.1 eV, between which repeated runs differed. No Hubbard U is applied to Co.", "slab's_band_edges_from_the_vacuum_eV": {"r²SCAN+rVV10": {"highest_filled": -4.19, "lowest_empty": -3.25}, "HSE06-D3(BJ)": {"highest_filled": -5.26, "lowest_empty": -2.65}}}, "SiO₂": {"is": "amorphous SiO₂ with 4.1 OH per nm²", "note": "This is one patch of 1.5 nm² of one glass, whose sites differ from each other and from other patches'. It has strained small rings, and hollows about 5 Å deep.", "slab's_band_edges_from_the_vacuum_eV": {"r²SCAN+rVV10": {"highest_filled": -8.15, "lowest_empty": -1.93}, "HSE06-D3(BJ)": {"highest_filled": -9.09, "lowest_empty": -1.75}}}}, "precursor_on_the_clean_surfaces": {"oxidised Co": {"cell": "1.40 nm², 120 atoms before the gas, 1×1 k-points and 540 eV", "doubts": ["Some of these results are doubtful; see the notes after them."], "whole_molecule": {"shortest_distances_Å": {"its Mo to the face's O": 1.74, "its Cl to the face's Co": 2.29, "its Cl to the face's H": 2.28}, "its_most_stretched_bond": "Mo–Cl, by 17%", "bader_charge_of_the_bound_molecule_e": -0.72, "binding_energy_eV": {"r²SCAN+rVV10": -4.48, "rev-vdW-DF2": -4.07, "optB88-vdW": -4.3, "HSE06-D3(BJ)": -4.67, "spread": "0.60 eV (13%)"}, "vibrations": "calculated", "desorption": {"log10_prefactor_per_second_at_400_C": 17.3, "log10_rate_constant_per_second": {"r²SCAN+rVV10": [-24.5, -15.2, -9.3], "rev-vdW-DF2": [-20.5, -12.1, -6.7], "optB88-vdW": [-22.8, -13.8, -8.2], "HSE06-D3(BJ)": [-26.4, -16.6, -10.4], "spread": [5.9, 4.5, 3.7]}}}, "fastest_reaction_by_r²SCAN+rVV10_at_400_C": {"equation": "MoCl₅ → MoCl₄* + Cl*", "doubts": ["Its top is the highest structure on the lowest way through all that DFT's search calculated, and may be no true saddle.", "Some of these results are doubtful; see the notes after them."], "sort": "scission of its Mo–Cl bond", "lengths_at_its_top_Å": {"Mo–Cl, parting": 3.57, "Mo–O, forming": 1.72, "Cl–Co, forming": 2.25}, "bader_charge_of_the_gas's_atoms_at_its_end_e": -1.03, "reaction_energy_eV": {"r²SCAN+rVV10": -4.38, "rev-vdW-DF2": -3.93, "optB88-vdW": -4.11, "HSE06-D3(BJ)": -3.93, "spread": "0.45 eV (10%)"}, "vibrations": "calculated", "log10_prefactor_per_second_at_400_C": 13.2, "notes_on_the_results": {"doubts": ["An approximate top stands in for its transition state, so its rate is rough. By r²SCAN+rVV10 at 400 °C its product mostly falls back, so its rate rests on the assumed further step, and would be higher if that is quicker.", "Its reaction energy is that of a lower form of the product, to which no way was calculated."]}}, "notes_on_the_results": {"doubts": ["The face has rearranged under the bound molecule, in that 3 of its Co–O and 1 of its O–H bonds parted. The binding includes that, and no barrier to it was searched for."]}}, "SiO₂": {"cell": "1.45 nm², 101 atoms before the gas, 1×1 k-points and 540 eV", "whole_molecule": {"shortest_distances_Å": {"its Mo to the face's O": 2.28, "its Cl to the face's H": 2.11}, "bader_charge_of_the_bound_molecule_e": -0.04, "binding_energy_eV": {"r²SCAN+rVV10": -1.08, "rev-vdW-DF2": -0.9, "optB88-vdW": -1.18, "HSE06-D3(BJ)": -1.15, "spread": "0.28 eV (26%)"}, "vibrations": "calculated", "desorption": {"log10_prefactor_per_second_at_400_C": 17.6, "log10_rate_constant_per_second": {"r²SCAN+rVV10": [8.3, 10.4, 11.7], "rev-vdW-DF2": [10.0, 11.7, 12.8], "optB88-vdW": [7.4, 9.7, 11.1], "HSE06-D3(BJ)": [7.6, 9.9, 11.3], "spread": [2.6, 2.0, 1.7]}}}, "fastest_reaction_by_r²SCAN+rVV10_at_400_C": {"equation": "O–H* + MoCl₅ → O–MoCl₄* + HCl", "doubts": ["Some of these results are doubtful; see the notes after them."], "sort": "exchange of its Cl with the face's O–H", "lengths_at_its_top_Å": {"O–H, parting": 1.83, "H–Cl, forming": 1.31, "Mo–O, forming": 1.96}, "reaction_energy_with_the_by_product_in_the_gas_eV": {"r²SCAN+rVV10": -0.2, "rev-vdW-DF2": -0.15, "optB88-vdW": -0.4, "HSE06-D3(BJ)": -0.35, "spread": "0.25 eV (125%)"}, "the_same_with_the_product_settled_to_a_lower_form_which_the_rates_do_not_use_eV": {"r²SCAN+rVV10": -0.67, "rev-vdW-DF2": -0.5, "optB88-vdW": -0.65, "HSE06-D3(BJ)": -0.72, "spread": "0.22 eV (33%)"}, "desorption_barrier_of_the_by_product_eV": {"r²SCAN+rVV10": 0.34, "rev-vdW-DF2": 0.31, "optB88-vdW": 0.4, "HSE06-D3(BJ)": 0.37, "spread": "0.09 eV (26%)"}, "vibrations": "calculated", "log10_prefactor_per_second_at_400_C": 13.3, "notes_on_the_results": {"doubts": ["Another proposed path, which might be lower, came to nothing in DFT."]}}, "other_reactions": [{"equation": "MoCl₅ → MoCl₄* + Cl*", "no_result": "DFT followed it, but its top, its product or its rate was unsound, so its values are left out. As calculated it wasn't clearly faster than those that are given, though it might be."}]}}, "inhibitor_on_the_clean_surfaces": {"oxidised Co": {"cell": "1.40 nm², 120 atoms before the gas, 1×1 k-points and 540 eV", "whole_molecule": {"shortest_distances_Å": {"its H to the face's Co": 2.58}, "bader_charge_of_the_bound_molecule_e": -0.02, "binding_energy_eV": {"r²SCAN+rVV10": -0.75, "rev-vdW-DF2": -0.54, "optB88-vdW": -0.74, "HSE06-D3(BJ)": -0.7, "spread": "0.21 eV (28%)"}, "vibrations": "calculated", "desorption": {"log10_prefactor_per_second_at_400_C": 16.5, "log10_rate_constant_per_second": {"r²SCAN+rVV10": [10.5, 11.8, 12.7], "rev-vdW-DF2": [12.5, "at once", "at once"], "optB88-vdW": [10.5, 11.9, 12.7], "HSE06-D3(BJ)": [10.9, 12.2, 13.0], "spread": [2.0, null, null]}}}, "fastest_reaction_by_r²SCAN+rVV10_at_400_C": {"equation": "O–H* + hexyne → O–(hexyne·H)*", "doubts": ["Some of these results are doubtful; see the notes after them."], "sort": "addition of the face's O–H across its C≡C bond", "lengths_at_its_top_Å": {"O–H, parting": 0.97, "H–O, forming": 2.39, "O–C, forming": 2.28}, "bader_charge_of_the_gas's_atoms_at_its_end_e": 0.58, "reaction_energy_eV": {"r²SCAN+rVV10": -1.93, "rev-vdW-DF2": -1.84, "optB88-vdW": -1.93, "HSE06-D3(BJ)": -1.75, "spread": "0.18 eV (9%)"}, "vibrations": "calculated", "log10_prefactor_per_second_at_400_C": 11.1, "notes_on_the_results": {"doubts": ["Its top is that of an earlier step, on the one way that DFT traced back from its path's start, and another way might be lower.", "Its reaction energy is that of a lower form of the product, to which no way was calculated."]}}}}, "inhibitor_layers": {"oxidised Co": {"form": "a layer of C₆H₁₁ from hexyne, held by C–O and C–Co bonds, in place of some of the face's H (hexyne + H* → C₆H₁₁*)", "molecules_in_the_cell": 4, "molecules_per_nm2": 2.8, "height_Å": 4.1, "bonds_to_the_face": {"C–Co": {"for_each_molecule": 0.8, "mean_Å": 2.15}, "C–O": {"for_each_molecule": 1.0, "mean_Å": 1.31}}, "share_of_the_face_hidden_from_above": 0.89, "widest_opening_from_above_Å": 1.8, "widest_opening_with_one_missing_Å": 4.4, "face's_protons_left_in_the_cell": {"O–H": 4}, "energy_of_adding_the_first_eV": {"r²SCAN+rVV10": -2.09, "rev-vdW-DF2": -1.9, "optB88-vdW": -2.04, "HSE06-D3(BJ)": -2.0, "spread": "0.19 eV (9%)"}, "loss_by_heat": {"equation": "C₆H₁₁O* + H* → C₆H₁₂O", "doubts": ["The C₆H₁₂O that leaves is the enol. The ketone wasn't searched, and may leave sooner.", "Some of these results are doubtful; see the notes after them."], "reaction_energy_with_the_by_product_in_the_gas_eV": {"r²SCAN+rVV10": 2.73, "rev-vdW-DF2": 2.03, "optB88-vdW": 2.41, "HSE06-D3(BJ)": 2.81, "spread": "0.78 eV (29%)"}, "vibrations": "calculated", "log10_rate_per_molecule_per_second": {"r²SCAN+rVV10": [-6.0, -0.8, 2.0], "rev-vdW-DF2": [-1.3, 2.1, 4.2], "optB88-vdW": [-2.9, 1.6, 3.9], "HSE06-D3(BJ)": [-6.9, -2.0, 0.9], "spread": [5.6, 4.1, 3.3]}, "notes_on_the_results": {"doubts": ["Its saddle is very loose, or another motion's."]}}, "loss_by_H₂": {"equation": "C₆H₁₁O* + H₂ → C₆H₁₂O + H*", "doubts": ["The C₆H₁₂O that leaves is the enol. The ketone wasn't searched, and may leave sooner."], "reaction_energy_with_the_by_product_in_the_gas_eV": {"r²SCAN+rVV10": 1.87, "rev-vdW-DF2": 1.5, "optB88-vdW": 1.84, "HSE06-D3(BJ)": 1.82, "spread": "0.37 eV (20%)"}, "the_same_with_the_product_settled_to_a_lower_form_which_the_rates_do_not_use_eV": {"r²SCAN+rVV10": 1.58, "rev-vdW-DF2": 1.08, "optB88-vdW": 1.44, "HSE06-D3(BJ)": 1.46, "spread": "0.50 eV (32%)"}, "vibrations": "calculated"}, "notes_on_the_results": {"doubts": ["By r²SCAN+rVV10 this form wouldn't be taken up in 100 s at 100 Pa and then stay for a second, between 100 and 300 °C, so the layer may not form."]}}, "SiO₂": {"form": "a layer of C₆H₁₁ from hexyne, held by C–O bonds, in place of some of the face's H (hexyne + H* → C₆H₁₁*)", "doubts": ["Some of these results are doubtful; see the notes after them."], "molecules_in_the_cell": 5, "molecules_per_nm2": 3.4, "height_Å": 4.4, "bonds_to_the_face": {"C–O": {"for_each_molecule": 1.0, "mean_Å": 1.39}}, "share_of_the_face_hidden_from_above": 0.94, "widest_opening_from_above_Å": 1.2, "widest_opening_with_one_missing_Å": 4.1, "face's_protons_left_in_the_cell": {"O–H": 1}, "energy_of_adding_the_first_eV": {"r²SCAN+rVV10": -1.68, "rev-vdW-DF2": -1.61, "optB88-vdW": -1.79, "HSE06-D3(BJ)": -1.78, "ωB97M-V": -1.64, "spread": "0.18 eV (11%)"}, "notes_on_the_results": {"doubts": ["By r²SCAN+rVV10 this form wouldn't be taken up in 100 s at 100 Pa and then stay for a second, between 100 and 300 °C, so the layer may not form.", "The layer with a hole lies 0.3 eV above the best packing of as many molecules, and one of its face's atoms is 1.6 Å from its place on the clean face. So the hole may be more reactive than a site that was never filled."]}}}, "precursor_on_a_full_layer": {"oxidised Co": {"note": "These take the layer as given, though r²SCAN+rVV10 doesn't show it to stay at 250 or 400 or 550 °C.", "cell": "1.40 nm², with 184 atoms in the slab and its layer, 1×1 k-points and a cutoff of 540 eV", "doubts": ["Some of these results are doubtful; see the notes after them."], "whole_molecule": {"shortest_distances_Å": {"its Cl to an inhibitor's H": 2.63}, "height_of_its_Mo_above_the_undisturbed_layer's_highest_heavy_atom_Å": 1.9, "bader_charge_of_the_bound_molecule_e": -0.56, "binding_energy_eV": {"r²SCAN+rVV10": -1.14, "rev-vdW-DF2": -1.04, "optB88-vdW": -1.25, "HSE06-D3(BJ)": -0.6, "spread": "0.65 eV (57%)"}, "vibrations": "estimated", "desorption": {"log10_prefactor_per_second_at_400_C": 16.5, "log10_rate_constant_per_second": {"r²SCAN+rVV10": [6.9, 9.1, 10.4], "rev-vdW-DF2": [7.9, 9.9, 11.1], "optB88-vdW": [5.9, 8.3, 9.8], "HSE06-D3(BJ)": [12.1, 13.1, "at once"], "spread": [6.2, 4.8, null]}}}, "other_reactions": [{"equation": "O–[C₆H₁₁]* + MoCl₅ → O–MoCl₄* + [C₆H₁₁]Cl*, where the inhibitor's group is in square brackets", "doubts": ["Its way in between the inhibitors wasn't followed all the way from the gas, and may have a higher point.", "Some of these results are doubtful; see the notes after them."], "r²SCAN+rVV10": {"reaction_energy_eV": -1.25}, "notes_on_the_results": {"doubts": ["Its saddle wasn't followed down to the reactants and the products.", "Its product has a MoOCl₄ with no bond to the face or the layer. Whether that would stay wasn't calculated.", "The search drew one of the face's own O atoms 2.1 Å up in the products, and the energies include that. No barrier to that was calculated.", "Other bonds changed too, or an inhibitor was pushed up, and the energies include that."]}}], "notes_on_the_results": {"doubts": ["The bound precursor is partly or wholly an ion, with no bond to the face or the layer. Such ions repel, so this binding holds only for about one to a cell, and doesn't show that they would fill the sites."]}}, "SiO₂": "It wasn't calculated, since this layer isn't shown to stay at any of these temperatures, by any of the methods."}, "precursor_on_a_layer_with_one_molecule_missing": {"oxidised Co": {"note": "These take the layer as given, though r²SCAN+rVV10 doesn't show it to stay at 250 or 400 or 550 °C.", "cell": "1.40 nm², with 168 atoms in the slab and its layer, 1×1 k-points and a cutoff of 540 eV", "doubts": ["Some of these results are doubtful; see the notes after them."], "whole_molecule": {"shortest_distances_Å": {"its Cl to the face's Co": 2.46, "its Mo to the face's O": 2.08}, "height_of_its_Mo_above_the_undisturbed_layer's_highest_heavy_atom_Å": -2.0, "bader_charge_of_the_bound_molecule_e": -1.0, "binding_energy_eV": {"r²SCAN+rVV10": -3.13, "rev-vdW-DF2": -2.51, "optB88-vdW": -2.81, "HSE06-D3(BJ)": -2.5, "spread": "0.63 eV (20%)"}, "vibrations": "estimated", "desorption": {"log10_prefactor_per_second_at_400_C": 17.3, "log10_rate_constant_per_second": {"r²SCAN+rVV10": [-12.0, -5.4, -1.3], "rev-vdW-DF2": [-6.0, -0.8, 2.5], "optB88-vdW": [-8.9, -3.0, 0.7], "HSE06-D3(BJ)": [-6.0, -0.8, 2.5], "spread": [6.0, 4.6, 3.8]}}}, "fastest_reaction_by_r²SCAN+rVV10_at_400_C": {"equation": "MoCl₅ → MoCl₄* + Cl*", "doubts": ["Some of these results are doubtful; see the notes after them."], "sort": "scission of its Mo–Cl bond", "lengths_at_its_top_Å": {"Mo–Cl, parting": 3.29, "Mo–O, forming": 1.69, "Cl–Co, forming": 2.28}, "reaction_energy_eV": {"r²SCAN+rVV10": -3.23, "rev-vdW-DF2": -2.93, "optB88-vdW": -3.19, "HSE06-D3(BJ)": -3.36, "spread": "0.43 eV (13%)"}, "vibrations": "from the clean face and estimated", "log10_prefactor_per_second_at_400_C": 13.2, "notes_on_the_results": {"doubts": ["By r²SCAN+rVV10 at 400 °C its product mostly falls back, so its rate rests on the assumed further step, and would be higher if that is quicker.", "The search drew one of the face's own O atoms 3.4 Å up in the products, and the energies include that. No barrier to that was calculated.", "Other bonds changed too, or an inhibitor was pushed up, and the energies include that."]}}, "other_reactions": [{"equation": "O–[C₆H₁₁]* + MoCl₅ → O–MoCl₄* + [C₆H₁₁]Cl*, where the inhibitor's group is in square brackets", "doubts": ["Some of these results are doubtful; see the notes after them."], "r²SCAN+rVV10": {"reaction_energy_eV": -2.77}, "notes_on_the_results": {"doubts": ["Its saddle wasn't followed down to the reactants and the products.", "In r²SCAN+rVV10 the precursor's Mo has a moment of 1.6 in the reaction's top, against 0.8 in the gas, and the cell's gap has closed. So it has probably traded an electron with the face, which semilocal functionals make too easy.", "Other bonds changed too, or an inhibitor was pushed up, and the energies include that."]}}], "notes_on_the_results": {"doubts": ["Other bonds changed too, or an inhibitor was pushed up, and the energies include that."]}}, "SiO₂": "It wasn't calculated, since this layer isn't shown to stay at any of these temperatures, by any of the methods."}, "comparison": {"about": "These are calculated steps on ideal slabs, and no forecast of whether or where a film grows, even where the methods agree. A rule that we built on such steps called 22 of 50 published cases of selective deposition rightly (44%), where always saying “no selectivity” gets 25. What follows comes from the same states as the rates above. The precursor's uptake is how often an empty site gains it for at least a second. Where the bound molecule stays that long, every collision is assumed to count, less any that a calculated saddle before that state turns back. Otherwise it's the collisions times the chance of its likeliest reaction that leaves its central atom there. It has a range where a product can fall back or carry that atom off, or where the whole molecule, if it ignored its neighbours, would fill most sites but leaves within a second, as the further step that uses that state up takes a second or no time. Where r²SCAN+rVV10 has a by-product leave within that second, its calculated exit is the further step, and gives no range. By our own criterion the inhibitor stays where a lone molecule takes the layer's form within 100 s at 100 Pa, and then can't return to the gas within a second. A form that loses an H to a metal, or an acidic one to a bare metallic nitride's N or a metal's adsorbed O (whose hop to the metal is assumed), stays instead unless it's over 0.2 eV uphill in free energy, with that H adsorbed or gone as H₂ at 0.1 Pa, and always where we lack the H's energy. The layer is then taken to be complete, unless heat removes one of its molecules, or takes one over the top of a scission on a metal (other than a β hydrogen's), within a second, which may only thin it, and the precursor then has no rate. Nor has it where a form that wouldn't last crosses such a top, or loses one of two fragments other than H, sooner than it returns to the gas. Otherwise, where no form stays the surface is taken to be clean, though a few molecules may still break there, and where only another form does, whose layer wasn't calculated, the precursor has no rate. A layer is full by our own cut-off on what a further molecule gains, and a missing molecule's site is as it was before the inhibitor came. Further bonds, cross-links and reactions of a molecule's leftover ligands are left out, and only a few sorts of loss were searched. A form that has given off a by-product is assumed not to return, though on a hydroxylated oxide it might, by taking a neighbouring OH's proton.", "the_inhibitor's_fate": {"oxidised Co": {"r²SCAN+rVV10": ["reacts too slowly to stay", "reacts too slowly to stay", "reacts too slowly to stay"], "rev-vdW-DF2": ["stays", "doesn't stay but may change the face", "doesn't stay but may change the face"], "optB88-vdW": ["stays", "doesn't stay but may change the face", "doesn't stay but may change the face"], "HSE06-D3(BJ)": ["reacts too slowly to stay", "reacts too slowly to stay", "reacts too slowly to stay"]}, "SiO₂": {"r²SCAN+rVV10": ["reacts too slowly to stay", "reacts too slowly to stay", "doesn't stay"], "rev-vdW-DF2": ["reacts too slowly to stay", "reacts too slowly to stay", "doesn't stay"], "optB88-vdW": ["reacts too slowly to stay", "reacts too slowly to stay", "doesn't stay"], "HSE06-D3(BJ)": ["reacts too slowly to stay", "reacts too slowly to stay", "reacts too slowly to stay"], "ωB97M-V": ["reacts too slowly to stay", "reacts too slowly to stay", "reacts too slowly to stay"]}}, "log10_of_the_precursor's_uptake_on_oxidised Co_over_that_on_SiO₂": {"without the inhibitor": {"r²SCAN+rVV10": [1.0, 1.8, 2.2], "rev-vdW-DF2": [2.0, 2.5, 2.8], "optB88-vdW": [0.0, 0.4, 1.0], "HSE06-D3(BJ)": [0.3, 1.1, 1.6], "spread": [2.0, 2.1, 1.8]}}, "at_400_C": {"the inhibitor": "By r²SCAN+rVV10, on oxidised Co the inhibitor reacts too slowly to stay, and on SiO₂ it reacts too slowly to stay. On oxidised Co the inhibitor would react in about 10^3.6 s, so a longer dose or a slightly lower barrier would leave some of it. On SiO₂ the inhibitor would react in about 10^4.9 s, so a longer dose or a slightly lower barrier would leave some of it.", "without the inhibitor": "By r²SCAN+rVV10, on oxidised Co the precursor binds by 4.5 eV and stays, and is assumed to be taken up at every collision, which is an upper limit, as any barrier on its way in is left out. On oxidised Co the face has to rearrange to reach its bound state. On SiO₂ the precursor is taken up by reacting (O–H* + MoCl₅ → O–MoCl₄* + HCl), at about 10^2 s⁻¹. On SiO₂ that reaction may have an easier way than the one that is given, so the rate may be too low. Its calculated uptake is at least tenfold faster on oxidised Co by r²SCAN+rVV10, rev-vdW-DF2 and HSE06-D3(BJ), but within tenfold on the two by optB88-vdW. It's over 1 s⁻¹ on both by all 4 methods."}}, "run_times": {"about": "Measured hours of all the calculations that this pair draws on, most of which other records share. A card is a GPU.", "programs": ["dft", "dft", "PET-MAD-S 1.6.0", "PET-OMat-S 1.0.0", "simple-dftd3 1.7"], "r²SCAN+rVV10": {"core_hours": 1483.64, "card_hours": 2.42}, "rev-vdW-DF2": {"core_hours": 85.22}, "optB88-vdW": {"core_hours": 106.83}, "HSE06-D3(BJ)": {"core_hours": 620.8, "card_hours": 0.33}, "ωB97M-V": {"core_hours": 0.7, "card_hours": 0.16}, "searches, and other runs": {"core_hours": 518.09, "card_hours": 0.34}}}